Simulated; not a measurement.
{"formula": "AmI2", "space_group": "P2_1/c", "property": "lattice thermal conductivity", "of": {"temperature_K": 600}, "method": {"name": "the phonons' Boltzmann equation with three-phonon, four-phonon and isotope scattering but none by spins, and wave-like tunnelling between branches, on forces from r²SCAN+rVV10", "program": "The DFT code, phono3py 4.13 and FourPhonon 1.3, with our own scripts for the force constants", "known_error": "In our tests near 300 K, some in PBEsol, crystals that were too anharmonic for this method or had imaginary modes came out at 0.3 to 4 times the measured value."}, "notes": ["The forces are those of the ferromagnetic state that was calculated, at 0 K. Heat that the spins carry is left out, and so is their scattering of phonons. That scattering would lower the lattice's part, above all where the spins are disordered. In our test at 300 K, MnF₂, MnO and MnTe, and NiO and Fe₂O₃ with a U, came out at 0.7 to 1.4 times their measured conductivities, but Cr₂O₃ at 3.4 times.", "An element's sites are numbered in the order in which the structure lists them.", "Am is taken as one isotope, and the defects that radioactive decay leaves in a real crystal, which lower its conductivity, are left out.", "Wavevectors q are in the reciprocal axes of the conventional cell.", "The vibrations are calculated without spin–orbit coupling, which can shift them with such heavy atoms.", "We haven't tested the vibrations of any compound of Np, Pu, Am or Cm against measurement.", "The remaining notes are on the crystal's structure and ground state.", "Nearly all the compounds of Am from which the hull is built are copies of like elements' compounds, so a missing competing phase is likelier than usual.", "In our tests against measurement, r²SCAN bound trivalent americium too weakly, by about 0.8 eV for each Am atom, and tetravalent by 0.4. So it can make americium divalent where it really isn't.", "r²SCAN puts the filled 5f levels of americium too high and the empty ones too low, so the real gap may be much wider than r²SCAN's, as it was by 1.5 to 2 eV in our tests of three dioxides.", "The ground state's two gaps alone don't show whether spin–orbit coupling has inverted the bands.", "With spin–orbit coupling a gap in r²SCAN+rVV10 is usually too narrow, unless the bands are inverted, so it needn't be nearer the real one than the gap without.", "r²SCAN+rVV10 can choose the wrong magnetic order, or give one to a crystal that really has none."], "caution": "Some of these results are doubtful; see the notes after them.", "values": {"conductivity_W_per_m_K": null}, "structure": {"cell": {"a": 7.389, "b": 8.207, "c": 7.779, "beta": 97.52}, "sites": [["Am", "4e", 0.2069, 0.0558, 0.3082], ["I", "4e", 0.0865, 0.7241, 0.5025], ["I", "4e", 0.3993, 0.1068, 0.717]], "relaxed_in": "r²SCAN+rVV10", "starting_structure": "a measured one from the Crystallography Open Database"}, "ground_state": {"method": "r²SCAN+rVV10", "program": "dft", "energy_above_hull_meV_per_atom": 0, "magnetic_order": "ferromagnetic"}, "notes_on_the_results": {"notes": ["The conductivity isn't settled, since in displacements as large as thermal motion's at 600 K the cubic forces are 33.7% of the harmonic ones, and we trust force constants of the lattice at rest only up to 30%. Its phonons' widths are on average 7.9% of their frequencies. The fitted force constants give no imaginary phonon.", "The solution itself came to 0.36 W/(m K), as a mean over directions. That and the figures below may be far off, and count as no values. In our tests, crystals that were too anharmonic mostly came out at 0.4 to 0.9 times their measured conductivities, but CuI at 4 times. The force constants were fitted to the forces in 118 randomly displaced supercells, with Born charges found by perturbation theory with PBEsol+U, on the crystal as relaxed in that, with a U of 4 eV on Am.", "By direction, the solution came to 0.29 W/(m K) along a, 0.44 along b and 0.34 along c, and its principal values are 0.27, 0.37 and 0.44. The lowest lies 23° from a.", "The heat capacity is 1.06 MJ/(m³ K). In displacements as large as classical thermal motion's, the cubic forces are 34% of the harmonic ones. The strongest bonds set that figure, which says little of a loosely held atom. Over all the modes, most of which carry little heat, the phonons' widths are on average 7.9% of their frequencies. Four-phonon collisions make 16% of the scattering of those that carry the heat.", "Half of the heat is carried by phonons below 20 cm⁻¹, and nine tenths below 60, in a spectrum that reaches 121. Half is carried by free paths of over 7.5 nm, in modes that hold 1.2% of the heat capacity. Half is carried by phonons that are faster than 1.2 km/s, and half by those that live longer than 5.5 ps. These medians follow whichever modes still carry the heat, so more scattering can raise them.", "By frequency, in steps of 10 cm⁻¹ from zero, the shares of the heat are 18, 34, 22, 9, 5, 2, 3, 2 and 2%, with 3% above 90. By branch, counted from the lowest at each wavevector, the first 6 carry 28, 23, 25, 3, 2 and 1%, and the other 30 together 19%.", "These are the 8 modes with the largest shares of the heat on this mesh of 729 wavevectors, each with its number of equivalent wavevectors, its frequency, speed and lifetime, and their joint share: branch 3 at q = (0, 1/9, 0), ×2, 12 cm⁻¹, 2.6 km/s, 24 ps, 2.8%; branch 3 at q = (1/9, 0, 0), ×2, 10 cm⁻¹, 2.0 km/s, 28 ps, 2.3%; branch 1 at q = (0, 0, 1/9), ×2, 6 cm⁻¹, 1.3 km/s, 70 ps, 2.0%; branch 3 at q = (0, 0, 1/9), ×2, 10 cm⁻¹, 2.1 km/s, 24 ps, 1.8%; branch 3 at q = (1/9, 1/9, 0), ×4, 17 cm⁻¹, 2.4 km/s, 10 ps, 1.8%; branch 3 at q = (0, 1/9, 1/9), ×4, 16 cm⁻¹, 2.4 km/s, 11 ps, 1.8%; branch 1 at q = (0, 1/9, 1/9), ×4, 9 cm⁻¹, 1.3 km/s, 26 ps, 1.4%; branch 1 at q = (1/9, 0, 0), ×2, 5 cm⁻¹, 1.3 km/s, 46 ps, 1.4%. The modes nearest Γ also stand for the longer waves that the mesh misses, so their shares, and those of the lowest frequencies, depend on the mesh. The four-phonon rates are sampled at random, so the lifetime and share of a mode that is scattered mostly that way can be far off.", "It would be 14% higher without four-phonon scattering, the same with one isotope of each element, and the same by relaxation times. Tunnelling between modes gives 30% of it, or 0.11 W/(m K), which is left out of the shares of the heat above. Our own correction for the longest sound waves, which phono3py's mesh samples poorly, gives 8% of the conductivity. In grains of 100 nm, whose walls scatter every phonon, it is 0.33 W/(m K), or 92% as much. That includes 0.11 W/(m K) of tunnelling, which was calculated again with the walls' scattering added to the modes' widths. Of the heat in those grains, tunnelling aside, half is carried below 22 cm⁻¹ and nine tenths below 65, and the lowest three branches carry 71%. With tunnelling, the conductivity within such a grain is 0.26 W/(m K) along a, 0.40 along b and 0.31 along c. Tunnelling isn't calculated again for the mean values without four-phonon scattering and with one isotope of each element, but is held at 0.11 W/(m K).", "By the fitted force constants, the lowest optical mode at Γ is 34 cm⁻¹, with 80% of its kinetic energy on I (73% on I2) and 20% on Am; and the lowest mode of the waves that double the cell, at q = (1/2, 1/2, 1/2), is 20 cm⁻¹, with 57% of its kinetic energy on Am and 43% on I (23% on I2 and 20% on I1). Under 40 cm⁻¹ the fit can be off by tens of cm⁻¹, and can hide a weak instability. A mode can be low because its atoms are heavy, so these shares needn't show which atom is held most loosely.", "At 600 K its phonons are strongly damped. Heat then also shifts their frequencies, which is left out, and can change the value by a third or more.", "A separate calculation of its harmonic spectrum, by frozen waves, found no imaginary mode at its own wavevectors.", "The remaining notes are on the crystal's structure and ground state.", "Its volume ends 6% smaller than in the measured structure from which it began, which is beyond the usual error.", "The gap depends on the magnetic order: on the k-points of the final runs in r²SCAN+rVV10, an order with opposed spins at +4.2 meV per Am has a gap about 0.3 eV wider than the given order's."]}, "run_times": {"this_property": ["Drawing of randomly displaced supercells: 2 s on 4 vCPUs (AMD EPYC).", "r²SCAN+rVV10 single point, 122 runs (spin-polarised): from 2.0 min (36 atoms, 4 k-points) to 25 min (60 atoms, 2×2×2 k-mesh) on 16 vCPUs (AMD EPYC), summing to 15 h.", "PBEsol+U single point (12 atoms, 3×3×3 k-mesh, spin-polarised): 29 s on 4 vCPUs (AMD EPYC).", "PBEsol+U relaxation, 2 runs (12 atoms, spin-polarised): 68 s (90 k-points, 2 steps) and 1.8 min (3×3×3 k-mesh, 9 steps) on 16 vCPUs (AMD EPYC).", "PBEsol+U single point with band energies, 3 runs (12 atoms, 90 k-points, spin-polarised): from 50 s (bands at 23 k-points) to 66 s (bands at 82 k-points) on 16 vCPUs (AMD EPYC), summing to 2.8 min.", "PBEsol+U DFPT permittivity and Born charges with their ground state (12 atoms, 36 k-points, 8×8×8 k-mesh for the field's response in a reduced basis, spin-polarised): 5.8 min on 32 vCPUs (AMD EPYC).", "phono3py and FourPhonon, phonon Boltzmann transport with three-phonon scattering and randomly sampled four-phonon processes, after a fit of force constants to given forces (12 atoms, 729 three-phonon q-points): 6.9 min on 16 vCPUs (AMD EPYC).", "Together these used 245 vCPU-hours."]}}